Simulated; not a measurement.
{"formula": "Ag2F3", "space_group": "R-3c", "property": "magnetic ordering temperature, exchange couplings and magnons", "method": {"name": "r²SCAN linear response, with a classical Monte Carlo", "program": "The DFT code and UppASD 6.0.2"}, "notes": ["These values belong to the calculated collinear order, which may well not be the real one, and another order would have others.", "The spins are turned slightly, with all the electrons free to relax, and the energy is mapped on E = −Σ J e·e over pairs of unit vectors, so a positive J favours parallel spins.", "The Curie–Weiss temperature is much rougher than an ordering temperature, and can have the wrong sign where couplings compete.", "A coupling's neighbours are the number of such pairs that an atom of its first site has, on average.", "The remaining notes are on the crystal's structure and ground state.", "Without a U, r²SCAN can turn an insulating oxide or halide with moments into a metal.", "r²SCAN can give a metal moments that are too large, or that the real one lacks, and can choose the wrong order."], "caution": "Some of these results are doubtful; see the notes after them.", "values": {"curie_temperature_K": 232, "mean_field_temperature_K": 305, "curie_weiss_temperature_K": 305, "model_keeps_the_order": true, "magnon_bandwidth_meV": 718, "spin_wave_stiffness_meV_Å2": 680, "exchange_stiffness_pJ_per_m": 3.6, "mean_spins_with_what_they_induce_μB": {"Ag": 0.5}, "chief_couplings": [{"pair": "Ag–Ag", "distance_Å": 3.14, "neighbours": 1, "J_meV": 1.6}, {"pair": "Ag–Ag", "distance_Å": 3.31, "neighbours": 3, "J_meV": -0.15}, {"pair": "Ag–Ag", "distance_Å": 4.01, "neighbours": 3, "J_meV": 7.0}, {"pair": "Ag–Ag", "distance_Å": 4.27, "neighbours": 6, "J_meV": 11.8}, {"pair": "Ag–Ag", "distance_Å": 5.03, "neighbours": 1, "J_meV": -2.0}, {"pair": "Ag–Ag", "distance_Å": 5.69, "neighbours": 6, "J_meV": -1.3}, {"pair": "Ag–Ag", "distance_Å": 6.36, "neighbours": 6, "J_meV": -0.7}]}, "structure": {"cell": {"a": 5.686, "c": 16.345}, "sites": [["Ag", "12c", 0, 0, 0.1539], ["F", "18e", 0.3096, 0, 0.25]], "relaxed_in": "r²SCAN", "starting_structure": "a calculated one from the Materials Project"}, "ground_state": {"method": "r²SCAN", "program": "dft", "energy_above_hull_meV_per_atom": 54, "magnetic_order": "ferromagnetic"}, "notes_on_the_results": {"notes": ["An oxide or a halide without a gap is often a false metal, whose couplings can be far from the real crystal's.", "In this calculation it is a metal. The moment on F (0.12 μB) counts as induced, and not as a spin. Induced moments are by Hirshfeld's partitioning. Divalent silver is like divalent copper, for which KCuF₃ came out over four times too warm, and it has hardly been tested here.", "All of one atom's couplings add up to: Ag +78.9 meV. The model fades them out between 12 and 24 Å, and each sum is of the faded ones, though the chief couplings are given whole.", "In the model this order is stable against every small turn, so no spiral, canting or other order lies lower.", "Moments this small change their size as they turn, which the model leaves out, so the temperatures may be wrong by a factor of two or more.", "The magnons are from linear spin-wave theory without anisotropy. The higher magnons would be broadened by the electrons' spin flips. The model holds these small moments at a fixed size, so its magnons may be far off.", "The response is on a k-mesh of 675 points, with a smearing of 0.1 eV.", "A metal's distant couplings converge slowly. In our test on 142 metals of up to 16 atoms, by the force theorem, a k-mesh 1.5 times as fine, with the couplings faded out by 36 Å, changed the mean-field temperature by a median 1%. It changed those stiffnesses and magnon speeds that we would give as values by a median 3%, and one in ten by over 14%, and it reversed the order's stability against small turns in 9 of the metals.", "The remaining notes are on the crystal's structure and ground state.", "The Ag ions lie on a symmetry axis and, by a rough count from the net moment, may have their d level partly filled, and no run started from a Jahn–Teller distortion that alternates from ion to ion. So r²SCAN could have missed a gap that needs such a distortion, or an order of the orbitals or charges."]}, "run_times": {"this_property": ["r²SCAN single point (10 atoms, 100 k-points, spin-polarised, light settings): 8 s on 4 vCPUs (AMD EPYC).", "r²SCAN single point with exchange couplings (10 atoms, 675 k-points, spin-polarised): 6.0 min on 8 vCPUs (Intel Xeon).", "UppASD, classical Heisenberg Monte Carlo temperature scan with the model's ground state and spin waves (4 spins and 3,056 couplings per cell, supercells of some thousands of spins): 7.9 min on 2 vCPUs (AMD EPYC).", "Together these used 64 vCPU-minutes."]}}